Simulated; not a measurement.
{"formula": "AgCd2GaSe4", "space_group": "I-42m", "property": "point defect", "of": {"defect": "Se vacancy"}, "method": {"name": "HSE06 supercell at one k-point, with the atoms held where r²SCAN+rVV10 left them after a search in PBEsol, and corrected for its size", "program": "VASP 6.6.1, with our DFT code for the band gap and the permittivities, and pydefect 0.10.1 for the correction", "known_error": "Seven anion vacancies' levels were 0.5 eV from measured ones on average."}, "notes": ["Charges from +2 to −2 were calculated, in a supercell of 48 atoms whose images lie 11.2 Å apart. There, at one mean-value k-point, away from Γ, VASP relaxed 14 defect structures with PBEsol, and then, with r²SCAN+rVV10, the best at each charge that the defect held. A relaxation stops, often at its first step in the second functional, once it is predicted to gain under 4 meV more in the first or 8 meV in the second, and that gain is counted. One that runs out of steps may have up to 50 meV left. The size correction (after Kumagai and Oba) uses a static permittivity of 10.1 to 10.2 by axis.", "VASP then ran HSE06 on six of the defect's structures and on the perfect cell, with the atoms held. Those are the states that were stable in r²SCAN or might become so, and the hybrid hasn't tested any other charge. The valence-band top is the perfect cell's highest level, moved by r²SCAN's step from its k-point to the true top, and the gap of 1.4 eV is HSE06's by our DFT code.", "Only the nearest neighbours are listed, so longer bonds may be left out.", "The remaining notes are on the crystal's structure and ground state.", "r²SCAN+rVV10 puts Cu's and Ag's filled d levels too high, so such a compound's gap is typically 0.6 to 1.1 eV too narrow, and can close."], "structure": {"cell": {"a": 6.053, "c": 11.533}, "sites": [["Ag", "2a", 0, 0, 0], ["Cd", "4d", 0, 0.5, 0.25], ["Ga", "2b", 0, 0, 0.5], ["Se", "8i", 0.2334, 0.2334, 0.383]], "relaxed_in": "r²SCAN+rVV10", "starting_structure": "a calculated one from the Alexandria database"}, "values": {"host_band_gap_eV": 1.44, "stable_charges": [2, 0], "transition_levels": [{"charges": "+2/0", "above_valence_band_eV": 0.85, "below_conduction_band_eV": 0.59}]}, "ground_state": {"method": "r²SCAN+rVV10", "program": "our DFT code", "energy_above_hull_meV_per_atom": 2, "magnetic_order": "none"}, "notes_on_the_results": {"notes": ["As the Fermi level rises through the gap, the defect's charge goes from +2 to 0. (+2/0) lies 0.85 eV above the valence-band top and 0.59 eV below the conduction-band bottom. It takes more than one electron at once (negative U), and there the charge +1 lies 0.38 eV higher. No negative state was found to be stable in the gap (though the crossing (0/−1) lies only 0.24 eV inside the conduction band).", "Counting from the valence-band top, the study from r²SCAN+rVV10's energies, in the same gap, has (+2/0) at 0.54 eV.", "At a charge of +2, its nearest Ga (at first 2.41 Å away) moves about 0.65 Å outwards, its 2 nearest Cd (at first 2.64 Å away) move about 0.7 Å outwards, and its nearest Ag (at first 2.65 Å away) moves about 0.6 Å outwards. At a charge of 0, one Ag atom nearby moves 1.5 Å towards the site, and then has 1 Ga at 2.69 Å, 2 Cd at 2.87 Å and 2 Se at 2.97 Å."]}, "run_times": {"this_property": ["Our DFT code, r²SCAN single point, 2 runs (8 atoms): 9 s (75 k-points) and 14 s (200 k-points) on 4 vCPUs (AMD EPYC).", "Our DFT code, r²SCAN single point with band energies, 3 runs (8 atoms, 5×5×5 k-mesh): from 10 s (bands at 3 k-points) to 25 s (bands at 70 k-points) on 4 vCPUs (AMD EPYC), summing to 47 s.", "Our DFT code, HSE06 single point with band energies (8 atoms, 75 k-points, bands at 1 k-point): 47 s on 16 vCPUs (AMD EPYC).", "Our DFT code, r²SCAN DFPT Γ-point phonons, permittivity and Born charges with their ground state (8 atoms, 5×5×5 k-mesh, further k-points of its own for the field's response): 67 s on 16 vCPUs (AMD EPYC).", "pydefect, finite-size charge corrections, 23 runs: 2 to 4 s each on 4 vCPUs, summing to 68 s.", "Its runs, timed or not, include those on the perfect crystal, and the semilocal search for the defect's structures."]}}